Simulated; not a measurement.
{"formula": "AgCuTiS3", "space_group": "P2_1/m", "property": "refractive index and optical absorption", "method": {"name": "r²SCAN by independent particles, moved to HSE06's gap, without excitons, local fields, phonons or spin–orbit coupling", "program": "dft", "known_error": "In our tests on 54 crystals with direct gaps over 1.2 eV, it missed the refractive index measured below the gap by 3% on average, while Abbe numbers were about a quarter too high, and absorption near the edge was often only half the measured."}, "notes": ["The onsets share the error of HSE06's gap. In our tests on nine compounds of Cu with an early transition metal, HSE06 was usually too wide, by 0.3 eV on average, and in two such oxides of Ag it was within 0.25.", "Coordinates of k are in the reciprocal axes of the conventional cell.", "The remaining notes are on the crystal's structure and ground state.", "r²SCAN puts Cu's and Ag's filled d levels too high, so such a compound's gap is typically 0.6 to 1.1 eV too narrow, and can close."], "caution": "Some of these results are doubtful; see the notes after them.", "structure": {"cell": {"a": 7.037, "b": 3.552, "c": 9.198, "beta": 107.45}, "sites": [["Ag", "2e", 0.1257, 0.25, 0.129], ["Cu", "2e", 0.8728, 0.25, 0.4253], ["Ti", "2e", 0.352, 0.25, 0.8056], ["S", "2e", 0.0031, 0.25, 0.6892], ["S", "2e", 0.5411, 0.25, 0.326], ["S", "2e", 0.6933, 0.25, 1.0071]], "relaxed_in": "r²SCAN", "starting_structure": "a calculated one from the Alexandria database"}, "values": {"refractive_index_at_long_wavelengths": 3.29, "electronic_permittivity": 10.8, "refractive_index_at_589_nm": 3.89, "refractive_index_at_589_nm_by_polarisation": {"along b": 3.76, "at 33° from a": 3.73, "at 50° from c": 4.22}, "birefringence_at_long_wavelengths": 0.404, "birefringence_at_589_nm": 0.492, "abbe_number": null, "onset_of_direct_absorption_at_1_per_μm_eV": 1.19, "onset_above_band_gap_eV": 0.2, "onset_of_direct_absorption_at_10_per_μm_eV": 1.8, "direct_absorption_at_589_nm_per_μm": 25, "efficiency_of_an_ideal_solar_cell_0.5_μm_thick_by_direct_absorption_percent": 26.4}, "ground_state": {"method": "r²SCAN", "program": "dft", "energy_above_hull_meV_per_atom": 40, "magnetic_order": "none"}, "notes_on_the_results": {"notes": ["Every transition is moved up by 0.64 eV, which makes the least direct gap 0.99 eV, as in HSE06. That is also its band gap.", "The transition across r²SCAN's least direct gap, at the zone-boundary point k = (0.5, 0, −0.5), is forbidden or nearly so: its Kane energy 2|p|²/m is under 0.01 eV. The first transition at that point whose mean Kane energy is 1 eV or more lies 1.39 eV higher.", "Some polarisation reaches 1 per μm at 1.07 eV, and at 1.67 eV all of them do, a spread of 0.60 eV. The first polarisation lies along b and the last at 4° from c, 90° apart.", "Up to 8 eV, the mean ε₂, smoothed by 0.1 eV, has peaks of 12 at 2.6 eV, 8.8 at 4.0 eV and 5.9 at 7.1 eV.", "Light of 589 nm lies above the direct gap, so the index there is the real part of a complex one, which we haven't tested and which can change fast with the wavelength. The mean index doesn't rise from 656 nm to 486, where it is 4.14 and 3.65, so it has no Abbe number.", "Sunlight (AM1.5G) offers 48.6 mA/cm² above the band gap of 0.99 eV, of which a film 500 nm thick on a mirror, with no reflection at its front, absorbs 40.9. With only the radiative loss of a perfect absorber with that gap, a film's efficiency would be 26.4%. That is as uncertain as the absorption near the edge.", "The shift exceeds the gap that it corrects, so the strength of the absorption near the edge is uncertain."]}, "run_times": {"this_property": ["HSE06 single point with band energies (12 atoms, 70 k-points, bands at 10 k-points): 26 s on 16 vCPUs (AMD EPYC).", "HSE06 single point (12 atoms, 70 k-points): 21 s on 16 vCPUs (AMD EPYC).", "r²SCAN single point with independent-particle optics (12 atoms, 140 k-points, 70-point k-mesh for the optics, 122 bands, k·p interpolation between the k-points): 59 s on 4 vCPUs (AMD EPYC).", "r²SCAN single point with independent-particle optics (12 atoms, 140 k-points, 1 k-point for the optics, 25 empty bands): 29 s on 4 vCPUs (AMD EPYC).", "Together these used 18 vCPU-minutes."]}}